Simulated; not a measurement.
{"formula": "CaMgSi", "space_group": "Pnma", "property": "point defect", "of": {"defect": "Mg vacancy"}, "method": {"name": "HSE06 supercell at one k-point, with the atoms held where r²SCAN left them after a search in PBEsol, and corrected for its size", "program": "VASP 6.6.1, with our DFT code for the band gap and the permittivities, and pydefect 0.10.1 for the correction", "known_error": "This sort of defect wasn't checked systematically, but donors' levels deeper than 0.1 eV were 0.3 eV from measured ones on average, and anion vacancies' 0.5 eV."}, "notes": ["Charges from +2 to −2 were calculated, in a supercell of 48 atoms whose images lie 11.1 Å apart. There, at one mean-value k-point, away from Γ, VASP relaxed 21 defect structures with PBEsol, and then, with r²SCAN, the best at each charge that the defect held. A relaxation stops, often at its first step in the second functional, once it is predicted to gain under 4 meV more in the first or 8 meV in the second, and that gain is counted. One that runs out of steps may have up to 50 meV left. The size correction (after Kumagai and Oba) uses a static permittivity of 24 to 28 by axis, from our DFT code's perturbation theory with r²SCAN. That functional gives this crystal a direct gap of only 0.18 eV, so the permittivity is a rough one, from a coarse k-mesh that avoids the points of high symmetry.", "At a charge of 0 or above, the vacancy's holes can bond the anions around it in many ways. So further starting structures brought those anions together, or moved one towards the empty site. The most promising new structures, if any, were also relaxed in r²SCAN, and count where it finds them clearly lower. A still lower one isn't ruled out.", "A shallow level's depth isn't the hybrid's own, since the model takes its mass and permittivity from the study in r²SCAN."], "caution": "Some of these results are doubtful; see the notes after them.", "values": {"host_band_gap_eV": 0.29, "stable_charges": [0, -1, -2], "transition_levels": [{"charges": "0/-1", "above_valence_band_eV": 0.0, "below_conduction_band_eV": 0.29, "kind": "shallow acceptor"}, {"charges": "-1/-2", "above_valence_band_eV": 0.03, "below_conduction_band_eV": 0.27, "kind": "shallow acceptor"}]}, "structure": {"cell": {"a": 7.473, "b": 4.426, "c": 8.272}, "sites": [["Ca", "4c", 0.0189, 0.25, 0.1811], ["Mg", "4c", 0.1435, 0.25, 0.5639], ["Si", "4c", 0.271, 0.25, 0.8861]], "relaxed_in": "r²SCAN", "starting_structure": "a measured one from the Crystallography Open Database"}, "ground_state": {"method": "r²SCAN", "program": "our DFT code", "energy_above_hull_meV_per_atom": 0, "magnetic_order": "none"}, "notes_on_the_results": {"notes": ["VASP then ran HSE06 on two of the defect's structures and on the perfect cell, with the atoms held. Those are the states that were stable in r²SCAN or might become so, and the hybrid hasn't tested any other charge. The valence-band top is the perfect cell's highest level, moved by r²SCAN's step from its k-point to the true top, and the gap of 0.3 eV is HSE06's by our DFT code.", "As the Fermi level rises through the gap, the defect's charge goes from 0 to −1, then −2. (0/−1) is shallow: no deeper state of its hole was found, and a hydrogen-like model with a calculated band mass of 0.32 free-electron masses binds it by under 0.01 eV. (−1/−2) is shallow: no deeper state of its hole was found, and a hydrogen-like model with a calculated band mass of 0.32 free-electron masses binds it by roughly 0.026 eV. No positive state was found to be stable in the gap.", "Counting from the valence-band top, the study from r²SCAN's energies, in the same gap, has (0/−1) shallow, under 0.01 eV from the valence-band top by a hydrogen-like model; (−1/−2) shallow, about 0.026 eV from the valence-band top by a hydrogen-like model.", "At a charge of −2, its 4 nearest Si (at first 2.73 to 2.83 Å away) move about 0.1 Å outwards, its 2 nearest Mg (at first 3.26 Å away) move by under 0.05 Å on average, and its 3 nearest Ca (at first 3.29 Å away) move about 0.2 Å inwards.", "In HSE06 some of the charge is in a band at a charge of −1, so that state is left out.", "These further numbers aren't settled. A state at a charge of −1 isn't counted, since some of the charge is in a band. If it is counted, then by HSE06's own states, at −1 and −2, (−1/−2) lies 0.07 eV above the valence-band top. The energy of so spread a hole depends on the cell. At its one k-point, the perfect crystal's highest filled level lies 0.34 eV below the valence-band top, and the hole gains up to 0.12 eV by exchange with itself.", "The remaining notes are on the crystal's structure and ground state.", "Learned potentials relaxed some other structures of this formula and put them higher, and DFT didn't calculate them, so one may still be lower.", "In r²SCAN, a gap as narrow as this crystal's is often half the real one, or less."]}, "run_times": {"this_property": ["Our DFT code, r²SCAN single point (12 atoms, 45 k-points): 5 s on 4 vCPUs (AMD EPYC).", "Our DFT code, HSE06 single point with band energies, 3 runs (12 atoms, 54 k-points): from 68 s (bands at 2 k-points) to 87 s (bands at 4 k-points) on 16 vCPUs (AMD EPYC), summing to 3.8 min.", "Our DFT code, r²SCAN single point with band energies (12 atoms, 72 k-points, bands at 4 k-points): 8 s on 4 vCPUs (AMD EPYC).", "Our DFT code, r²SCAN DFPT permittivity and Born charges with their ground state (12 atoms, 45 k-points): 84 s on 16 vCPUs (AMD EPYC).", "Our DFT code, r²SCAN DFPT Γ-point phonons with their ground state (12 atoms, 45 k-points): 5.2 min on 16 vCPUs (AMD EPYC).", "pydefect, finite-size charge corrections, 18 runs: 2 to 3 s each on 4 vCPUs, summing to 44 s.", "Its runs, timed or not, include those on the perfect crystal, and the semilocal search for the defect's structures."]}}